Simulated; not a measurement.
{"series": "CH3C(CH2)C(CH2)CH2* → CH3C(CH)C(CH2)CH2* + H*, on the clean faces of conductors", "what_changes": "the face", "about": "These values are gathered from the members' own records, and the series may have further members that aren't given here. A pair of members is compared in the methods that have both. The methods disagree on it if two put it in opposite orders, each by more than any stated margin, and it's otherwise too close to tell if one is within that margin. Signs are counted likewise. A percentage is null where the mean size is within the margin. Agreement between methods doesn't show that they're right.", "quantities": [{"quantity": "the reaction's energy, in eV", "methods_and_checks": ["Plane-wave PAW DFT. rev-vdW-DF2 made the structures and vibrations, from starts that learned potentials proposed, and r²SCAN+rVV10, optB88-vdW and RPBE are single points on those structures. optB88-vdW is close kin to rev-vdW-DF2, so their agreement shows little, and RPBE has no dispersion, so it binds large fragments too weakly. A star marks what is adsorbed. Each fragment is alone in its cell on a clean face, where a film that grows is crowded and rough. Energies are electronic, with no zero-point energy unless they say so. Against 9 binding energies of H, O and small molecules on Ru, Rh and Ir, derived from measurements, the mean absolute error was 0.33 eV (29% of the mean size) in rev-vdW-DF2, 0.49 (43%) in r²SCAN+rVV10, 0.33 (29%) in optB88-vdW and 0.29 (25%) in RPBE. In rev-vdW-DF2, all of them were too strong. RPBE's error is mostly that of NH₃ and two alkanes, which it binds too weakly or not at all. In rev-vdW-DF2, 7 differences between them of over 0.2 eV (0.61 on average) were 25% off, and 100% had the right sign. So rev-vdW-DF2 missed our pass mark (0.2 eV and 25%, with differences under 50% off and 85% right in sign). Trends between faces are barely tested. No measured case had a halogen, a precursor or a large ligand, or was on Mo or a compound."], "members": [{"member": "Ru(10-15)", "rev-vdW-DF2": -0.15, "r²SCAN+rVV10": -0.16, "optB88-vdW": -0.08, "RPBE": -0.06}, {"member": "RuAl(100)", "rev-vdW-DF2": 0.57, "r²SCAN+rVV10": 0.64, "optB88-vdW": 0.49, "RPBE": 0.38}], "agreement": {"margin": 0.05, "all methods but RPBE": {"on_each_member's_sign": {"agree": 2, "disagree": 0}, "on_each_pair's_order": {"agree": 1, "disagree": 0}}, "all methods": {"on_each_member's_sign": {"agree": 2, "disagree": 0}, "on_each_pair's_order": {"agree": 1, "disagree": 0}}, "r²SCAN+rVV10 against rev-vdW-DF2": {"on_each_member's_sign": {"agree": 2, "disagree": 0}, "on_each_pair's_order": {"agree": 1, "disagree": 0}, "mean_difference": 0.03, "mean_absolute_difference_as_percent_of_the_mean_size": 11.1, "mean_absolute_difference_in_changes_between_members_as_percent_of_their_mean_size": 11.1}, "optB88-vdW against rev-vdW-DF2": {"on_each_member's_sign": {"agree": 2, "disagree": 0}, "on_each_pair's_order": {"agree": 1, "disagree": 0}, "mean_difference": -0.005, "mean_absolute_difference_as_percent_of_the_mean_size": 20.8, "mean_absolute_difference_in_changes_between_members_as_percent_of_their_mean_size": 20.8}, "RPBE against rev-vdW-DF2": {"on_each_member's_sign": {"agree": 2, "disagree": 0}, "on_each_pair's_order": {"agree": 1, "disagree": 0}, "mean_difference": -0.05, "mean_absolute_difference_as_percent_of_the_mean_size": 38.9, "mean_absolute_difference_in_changes_between_members_as_percent_of_their_mean_size": 38.9}}}, {"quantity": "the barrier, as the rise from the reactants to the highest of them, the top and the products, in eV", "methods_and_checks": ["Plane-wave PAW DFT. rev-vdW-DF2 made the structures and vibrations, from starts that learned potentials proposed, and r²SCAN+rVV10, optB88-vdW and RPBE are single points on those structures. optB88-vdW is close kin to rev-vdW-DF2, so their agreement shows little, and RPBE has no dispersion, so it binds large fragments too weakly. A star marks what is adsorbed. Each fragment is alone in its cell on a clean face, where a film that grows is crowded and rough. Energies are electronic, with no zero-point energy unless they say so. Against 15 barriers of small molecules on Ru, Rh, Ir and NiAl, derived from measurements (three are those of functionals that match molecular beams, one of them RPBE), the mean absolute error was 0.41 eV (46% of the mean size) in rev-vdW-DF2, 0.50 (55%) in r²SCAN+rVV10, 0.35 (39%) in optB88-vdW and 0.16 (18%) in RPBE. On average rev-vdW-DF2 put the 7 from the gas 0.56 eV (77%) too low, the 5 splittings on the surface 0.29 eV (31%) too low and the 3 recombinations 0.28 eV (22%) too high. In rev-vdW-DF2, 29 differences between them of over 0.2 eV (0.87 on average) were 58% off, and 86% had the right sign. So rev-vdW-DF2 missed our pass mark (0.2 eV and 25%, with differences under 50% off and 85% right in sign). RPBE met it. Trends between faces are barely tested. No measured case had a halogen, a precursor or a large ligand, or was on Mo or a silicide."], "members": [{"member": "Ru(10-15)", "rev-vdW-DF2": 0.59, "r²SCAN+rVV10": 0.67, "optB88-vdW": 0.63, "RPBE": 0.72}, {"member": "RuAl(100)", "rev-vdW-DF2": 1.29, "r²SCAN+rVV10": 1.22, "optB88-vdW": 1.38, "RPBE": 1.39}], "agreement": {"margin": 0.05, "all methods but RPBE": {"on_each_member's_sign": {"agree": 2, "disagree": 0}, "on_each_pair's_order": {"agree": 1, "disagree": 0}}, "all methods": {"on_each_member's_sign": {"agree": 2, "disagree": 0}, "on_each_pair's_order": {"agree": 1, "disagree": 0}}, "r²SCAN+rVV10 against rev-vdW-DF2": {"on_each_member's_sign": {"agree": 2, "disagree": 0}, "on_each_pair's_order": {"agree": 1, "disagree": 0}, "mean_difference": 0.005, "mean_absolute_difference_as_percent_of_the_mean_size": 8.0, "mean_absolute_difference_in_changes_between_members_as_percent_of_their_mean_size": 21.4}, "optB88-vdW against rev-vdW-DF2": {"on_each_member's_sign": {"agree": 2, "disagree": 0}, "on_each_pair's_order": {"agree": 1, "disagree": 0}, "mean_difference": 0.065, "mean_absolute_difference_as_percent_of_the_mean_size": 6.9, "mean_absolute_difference_in_changes_between_members_as_percent_of_their_mean_size": 7.1}, "RPBE against rev-vdW-DF2": {"on_each_member's_sign": {"agree": 2, "disagree": 0}, "on_each_pair's_order": {"agree": 1, "disagree": 0}, "mean_difference": 0.115, "mean_absolute_difference_as_percent_of_the_mean_size": 12.2, "mean_absolute_difference_in_changes_between_members_as_percent_of_their_mean_size": 4.3}}}]}